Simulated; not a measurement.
{"formula": "Hf2Ti4In3N3", "space_group": "C2/c", "property": "relaxed structure and formation energy", "method": {"name": "r²SCAN", "program": "dft", "known_error": "On compounds other than oxides and halides in our tests, it missed measured formation enthalpies by 0.06 eV per atom and volumes by 1.6% on average. Its competing phases and elements may have used any of our builds. Put on one zero, their energies agreed within 0.13 meV per atom in nine of ten, but about one magnetic run in fifty ended in another state."}, "notes": ["A learned potential took the relaxation's first steps, and DFT finished it. No distortion of lower symmetry was looked for, except any that an order of spins or orbitals brings, so the crystal may be unstable against one.", "The values with spin–orbit coupling rest on a further run, with no atom moved. All the others leave it out.", "The hull is built from a list of measured and predicted phases of these elements, in the same method. Most of those were relaxed by a learned potential and then loosely by DFT, which in a few left the potential's cell as it was.", "In our tests the cohesive energies of 22 transition metals missed by 0.4 eV per atom on average, and a compound carries its elements' errors in proportion.", "The states at the Fermi level are averaged over about 0.1 eV.", "A label such as Ti1 counts that element's sites, in the structure's order.", "Our list of phases has no other structure of this formula, so none was compared."], "values": {"formation_energy_eV_per_atom": -1.176, "energy_above_hull_meV_per_atom": 10, "cohesive_energy_eV_per_atom": 5.59, "band_gap_eV": 0.0, "states_at_fermi_level_per_eV_per_atom": 0.47, "unenhanced_sommerfeld_coefficient_mJ_per_K2_per_mol_of_atoms": 1.12, "density_g_per_cm3": 8.56, "volume_Å3_per_atom": 15.12, "magnetic_order": "none", "formation_energy_with_spin_orbit_eV_per_atom": -1.177, "band_gap_with_spin_orbit_eV": 0.0, "states_at_fermi_level_with_spin_orbit_per_eV_per_atom": 0.47, "dimensions_of_bonding": 3, "is_polar": false, "nearest_neighbours_Å": {"Ti–N": 2.11, "Hf–N": 2.2, "Hf–In": 3.01}, "neighbours": {"Hf": "3 N (2 at 2.20 and 1 at 2.21 Å), 8 Ti (2 at 2.98 and 6 at 3.13 Å), 3 In at 3.01 Å and 1 Hf at 3.08 Å", "Ti1 and Ti2": "3 N at 2.11 to 2.13 Å, 5 Ti at 2.87 to 3.13 Å, 4 Hf at 2.98 to 3.13 Å and 3 In at 3.01 to 3.02 Å", "In1 and In2": "2 Hf at 3.01 Å, 4 Ti at 3.01 to 3.02 Å and 6 In at 3.03 to 3.33 Å [anticuboctahedron]", "N1 and N2": "4 Ti at 2.11 to 2.13 Å and 2 Hf at 2.20 to 2.21 Å [NTi₄Hf₂ octahedron, angles 85 to 95°]"}, "lowest_mixture_of_other_formulas": [{"formula": "Ti2InN", "space_group": "P6_3/mmc", "share_of_atoms": 0.667, "formation_energy_eV_per_atom": -1.21, "structure_is_from": "the Materials Project"}, {"formula": "Hf2InN", "space_group": "P6_3/mmc", "share_of_atoms": 0.333, "formation_energy_eV_per_atom": -1.136, "structure_is_by_analogy": true}], "energy_above_that_mixture_meV_per_atom": 10}, "structure": {"cell": {"a": 9.383, "b": 5.419, "c": 14.611, "beta": 102.37}, "sites": [["Hf", "8f", 0.0538, 0.0832, 0.9125], ["Ti", "8f", 0.1096, 0.4165, 0.0784], ["Ti", "8f", 0.2239, 0.4169, 0.4216], ["In", "4e", 0, 0.5623, 0.25], ["In", "8f", 0.1774, 0.094, 0.2503], ["N", "4c", 0.25, 0.25, 0], ["N", "8f", 0.0842, 0.2523, 0.5]], "relaxed_in": "r²SCAN", "before_relaxation": {"source": "a calculated one from the Open Quantum Materials Database", "space_group": "C2/c", "cell": {"a": 9.424, "b": 5.445, "c": 14.6, "beta": 102.45}, "sites": [["Hf", "8f", 0.0546, 0.0834, 0.9131], ["Ti", "8f", 0.1094, 0.4174, 0.0784], ["Ti", "8f", 0.2236, 0.4166, 0.4216], ["In", "4e", 0, 0.5639, 0.25], ["In", "8f", 0.177, 0.0949, 0.2502], ["N", "4c", 0.25, 0.25, 0], ["N", "8f", 0.0837, 0.2508, 0.5]]}}, "notes_on_the_results": {"notes": ["Through its 3 N, Hf shares edges with 1 Hf and 2 Ti, and corners with 1 Hf (Hf–N–Hf 180°) and 8 Ti. Through its 3 N, each Ti shares edges with 1 Hf and 2 Ti, and corners with 4 Hf and 5 Ti (Ti–N–Ti 95 to 180°). That count leaves out In.", "The formation energy is relative to hcp Hf, ω-Ti (lower in r²SCAN than its usual form), tetragonal In and N₂ molecules.", "No lower state came from starting with parallel or opposed spins."]}, "run_times": {"relaxation_and_ground_state": ["The learned potential PET-MAD, first guess at the structure, which DFT may not use (24 atoms): 11 s on 4 vCPUs (AMD EPYC).", "r²SCAN single point, 13 runs: from 13 s (24 atoms, 98 k-points, spin-polarised, light settings) to 70 s (48 atoms, 60 k-points, spin-polarised, light settings) on 16 vCPUs, summing to 7.4 min.", "r²SCAN relaxation, 2 runs (24 atoms): 96 s (243 k-points, 4 steps) and 1.7 min (120 k-points, 7 steps) on 16 vCPUs (Intel Xeon).", "r²SCAN single point with band energies (24 atoms, 144 k-points, bands at 164 k-points): 54 s on 16 vCPUs (Intel Xeon).", "r²SCAN single point with density of states (24 atoms, 54 k-points, 432-point k-mesh for the density of states): 38 s on 16 vCPUs (Intel Xeon).", "r²SCAN+SOC single point with density of states (24 atoms, 54 k-points, 432-point k-mesh for the density of states): 2.6 min on 16 vCPUs (Intel Xeon).", "Together these used 4.0 vCPU-hours."]}}